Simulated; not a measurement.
{"formula": "Ti8GeSb2", "space_group": "C2/m", "property": "Bader charges", "method": {"name": "r²SCAN, with Bader's analysis of the density", "program": "our DFT code", "known_error": "In our tests on over 100 crystals, our DFT code's and VASP's mean charges of an element differed by 0.01 e in the median, and by about 0.3 e at most, in perchlorates, where our DFT code's match a calculation with all the electrons."}, "notes": ["Sites are numbered by element in the order of the structure's list, and are given only where an element's atoms differ by 0.05 e or more.", "A Bader charge is not an oxidation state: in a salt it's usually smaller, and in an alloy it also counts how the atoms share the space.", "Our own script averages the atoms' charges, and gives any maximum of the density on a bond between two like atoms of a non-metal or metalloid to those atoms.", "Electrons between the atoms, as in an electride, count as an atom's unless the density has a maximum there.", "The values leave out spin–orbit coupling.", "The remaining notes are on the crystal's structure and ground state.", "r²SCAN can give a metal moments that are too large, or that the real one lacks, and can choose the wrong order."], "caution": "The crystal's structure or ground state is in some doubt; see the notes after the results.", "structure": {"cell": {"a": 15.746, "b": 4.713, "c": 5.187, "beta": 94.72}, "sites": [["Ti", "4i", 0.0862, 0, 0.5433], ["Ti", "4i", 0.1675, 0, 0.0996], ["Ti", "4i", 0.2659, 0, 0.6656], ["Ti", "4i", 0.4581, 0, 0.7456], ["Ge", "2a", 0, 0, 0], ["Sb", "4i", 0.3485, 0, 0.2104]], "relaxed_in": "r²SCAN", "starting_structure": "a calculated one from the Alexandria database"}, "values": {"mean_charges_e": {"Ti": 0.59, "Ge": -1.61, "Sb": -1.57}, "charges_of_unlike_sites_e": {"Ti1": 0.53, "Ti2": 0.5, "Ti3": 0.63, "Ti4": 0.72}, "mean_basin_volumes_Å3": {"Ti": 14.2, "Ge": 22.9, "Sb": 27.7}}, "ground_state": {"method": "r²SCAN", "program": "our DFT code", "energy_above_hull_meV_per_atom": 85, "magnetic_order": "ferrimagnetic"}, "notes_on_the_results": {"notes": ["The remaining notes are on the crystal's structure and ground state.", "In its magnetic order, a distortion shifts atoms by up to 0.01 Å, which is averaged out in the structure that is given."]}, "run_times": {"this_property": ["Our DFT code, r²SCAN single point with Bader charges (11 atoms, 480 k-points, spin-polarised): 2.1 min on 16 vCPUs (AMD EPYC)."]}}